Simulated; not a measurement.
{"formula": "BaSe", "space_group": "Fm-3m", "property": "the optical frequencies, with the atoms that move in each", "method": {"name": "lattice dynamics at Γ, starting from the crystal as relaxed in rVV10", "program": "VASP 6.6.1", "run_in": "rVV10", "as_run": ["VASP calculated the vibrations at Γ from displacements in rVV10, for the relaxed crystal."], "in_general": "The harmonic frequencies at the zone centre of the primitive cell are calculated in the ground state's own method and magnetic order, for a metal or an insulator. They leave out the longitudinal shift, anharmonicity and the rest of the zone, so they can't show that a crystal is stable. Against 15 or more crystals' measurements, r²SCAN's and HSE06's highest frequency was typically 2 or 3% off, more if soft. Our DFT code gives the force constants, or VASP the forces on displaced atoms, from which our own scripts take them. The scripts impose the crystal's symmetry and the acoustic sum rule, and find the modes."}, "notes": ["VASP calculated the vibrations at Γ from displacements in rVV10, for the relaxed crystal."], "structure": {"cell": {"a": 6.659}, "sites": [["Ba", "4a", 0, 0, 0], ["Se", "4b", 0.5, 0.5, 0.5]], "relaxed_in": "rVV10", "starting_structure": "a measured one from the Crystallography Open Database"}, "values": {"lowest_optical_vibration_at_Γ_in_cm⁻¹": 108, "highest_vibration_at_Γ_without_the_longitudinal_shift_in_cm⁻¹": 108}, "notes_on_the_results": {"notes": ["Optical vibrations at Γ in cm⁻¹: 108 (×3). Its kinetic energy is 63% Se and 37% Ba. In a polar crystal these are the transverse frequencies.", "Each element's frequency in cm⁻¹, if one of its atoms moved in every primitive cell, all in step, with the other atoms held, as a root mean square over sites and directions: Ba 65 and Se 86. The root mean square of all the frequencies at Γ, with the three acoustic ones as zero, is 76 cm⁻¹."]}, "run_times": {"this_calculation": ["VASP, rVV10 forces in one displaced cell for Γ phonons, 2 runs (2 atoms, 6×6×6 k-mesh): 22 to 32 s each on 16 vCPUs (AMD EPYC)."]}}